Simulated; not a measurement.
{"formula": "La2Pd6SnB", "space_group": "R-3m", "property": "Mössbauer parameters", "of": {"nucleus": "119Sn"}, "method": {"name": "r²SCAN", "program": "dft", "known_error": "In our tests its isomer shifts missed 27 measured ones by 0.12 mm/s on average, and its splittings were typically a quarter off, and too large for tin(II)."}, "notes": ["The parameters are for atoms at rest. Velocities are for the γ ray of 23.87 keV. The splitting has the sign of eQVzz, for the excited level's tabulated quadrupole moment Q of −132 mb (Stone, IAEA, INDC(NDS)-0833, 2021).", "The isomer shift is against CaSnO₃ or SnO₂, from the density at the nucleus by a straight line that is fitted to the measured shifts of 27 sites. How well it ranks similar crystals hasn't been tested.", "Spin–orbit coupling is left out, which can move the gradients at and beside Sn. In our tests it moved some heavy elements' by next to nothing, and Bi's in Bi₂Se₃ by over half."], "values": {"sites": {"Sn": {"isomer_shift_mm_per_s": 1.55, "quadrupole_splitting_mm_per_s": 0.85, "Vzz_1e21_V_per_m2": -10.3, "asymmetry": 0, "Vzz_axis": "along c"}}}, "structure": {"cell": {"a": 5.807, "c": 20.012}, "sites": [["La", "6c", 0, 0, 0.2674], ["Pd", "18h", 0.1637, 0.8363, 0.1072], ["Sn", "3a", 0, 0, 0], ["B", "3b", 0, 0, 0.5]], "relaxed_in": "r²SCAN", "starting_structure": "a calculated one from the Alexandria database"}, "ground_state": {"method": "r²SCAN", "program": "dft", "energy_above_hull_meV_per_atom": 55, "magnetic_order": "none"}, "notes_on_the_results": {"notes": ["By Löwdin's projections, Sn's valence shell holds 1.33 s and 3.08 p electrons, of which the p orbital along the axis of Vzz holds 1.09 electrons, and the two across it 1.00 each on average. These counts move charge from anions to cations, so they compare only between sites with like neighbours, and to about 0.03 electron. In our tests an imbalance of under 0.2 electron followed the gradient poorly. In a few test crystals an s electron was worth about +3.6 mm/s of shift, and a p electron −0.4."]}, "run_times": {"this_property": ["r²SCAN single point with electric field gradients, 2 runs (10 atoms): 9 s (11×11×11 k-mesh) and 28 s (1,960 k-points) on 16 vCPUs.", "r²SCAN single point (10 atoms, 675 k-points): 57 s on 4 vCPUs (Intel Xeon).", "Together these used 14 vCPU-minutes."]}}